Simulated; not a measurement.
{"formula": "Ta2V3Si4", "space_group": "P2_1/c", "property": "Bader charges", "method": {"name": "r²SCAN, with Bader's analysis of the density", "program": "our DFT code", "known_error": "In our tests on over 100 crystals, our DFT code's and VASP's mean charges of an element differed by 0.01 e in the median, and by about 0.3 e at most, in perchlorates, where our DFT code's match a calculation with all the electrons."}, "notes": ["Sites are numbered by element in the order of the structure's list, and are given only where an element's atoms differ by 0.05 e or more.", "A Bader charge is not an oxidation state: in a salt it's usually smaller, and in an alloy it also counts how the atoms share the space.", "Our own script averages the atoms' charges, and gives any maximum of the density on a bond between two like atoms of a non-metal or metalloid to those atoms.", "Electrons between the atoms, as in an electride, count as an atom's unless the density has a maximum there.", "The values leave out spin–orbit coupling."], "caution": "The crystal's structure or ground state is in some doubt; see the notes after the results.", "structure": {"cell": {"a": 6.436, "b": 6.458, "c": 6.35, "beta": 109.55}, "sites": [["Ta", "4e", 0.3119, 0.1692, 0.4418], ["V", "2a", 0, 0, 0], ["V", "4e", 0.2499, 0.6711, 0.2535], ["Si", "4e", 0.0045, 0.1301, 0.6324], ["Si", "4e", 0.422, 0.5409, 0.6449]], "relaxed_in": "r²SCAN", "starting_structure": "a calculated one from the Alexandria database"}, "values": {"mean_charges_e": {"Ta": 1.05, "V": 0.84, "Si": -1.15}, "charges_of_unlike_sites_e": {"V1": 0.89, "V2": 0.81}, "mean_basin_volumes_Å3": {"Ta": 14.6, "V": 10.1, "Si": 16.2}}, "ground_state": {"method": "r²SCAN", "program": "our DFT code", "energy_above_hull_meV_per_atom": 12, "magnetic_order": "antiferromagnetic", "kind_of_order_is_decided_in_this_method": false}, "notes_on_the_results": {"notes": ["The remaining notes are on the crystal's structure and ground state.", "The magnetic order is undecided, since the lowest states are too close to rank with confidence. Only some starts reach its moments, and DFT often gives such a metal moments that the real one lacks, so this one's may not be real."]}, "run_times": {"this_property": ["Our DFT code, r²SCAN single point with Bader charges (36 atoms, 192 k-points, spin-polarised): 3.0 min on 16 vCPUs (AMD EPYC)."]}}